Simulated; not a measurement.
{"step": "Hf(HCl)Cp(NH)* → HfCp(NH)* + HCl*", "abbreviations": {"Cp": "cyclopentadienyl, C5H5"}, "face": "HfN(100)", "about": "Part of a network of reactions for the thermal atomic layer deposition of HfN on itself. The slab was cut from the crystal at rev-vdW-DF2's lattice (a = 4.529 Å), and is 6.9 Å thick, with its lowest 50% of atoms held and Hf and N outermost. In rev-vdW-DF2 it had the lowest surface energy of 6 endings with the film's own formula, of 6 low-index faces that aren't polar, each in its smallest cell. In rev-vdW-DF2's tests of this slab with Cl, CO and an adatom, a finer k-mesh than the energies' moved an energy of adsorption by up to 0.02 eV (1.1%), a wider cell (where the site was the same) by 0.01 eV (0.6%), and more held layers by 0.07 eV (3.0%), where the percentages are of those energies' mean size. Its low work function can bring the program's warning of density in the vacuum, but 7.5 Å more vacuum moved the energies of NH₃, NH₂ and Br by at most 0.001 eV (0.1% of their binding). Vibrations are taken on a rigid slab, so by the reduced mass the stretch of a bond to one of its N, other than H's, can be a quarter or more too low.", "method": "Plane-wave PAW DFT in our DFT code. rev-vdW-DF2 made the structures and vibrations, from starts that learned potentials proposed, and r²SCAN+rVV10, optB88-vdW and RPBE are single points on those structures. optB88-vdW is close kin to rev-vdW-DF2, so their agreement shows little, and RPBE has no dispersion, so it binds large fragments too weakly. A star marks what is adsorbed. Each fragment is alone in its cell on a clean face, where a film that grows is crowded and rough. Energies are electronic, with no zero-point energy unless they say so. The slab is Hf40N40, with its lowest 40 atoms held, in a cell of 1.03 nm² by 25 Å, with a dipole correction. Its k-mesh is 2×2 shifted for structures and 3×3 for energies, which are extrapolated from a Gaussian smearing of 0.2 eV. Each energy had a search for lower electronic states. rev-vdW-DF2's also tested for a magnet, and the other methods have spin only where it found one. Wavenumbers are with the slab held still, so by the reduced mass the stretch of a bond to one of its atoms is too low, by up to about half where that atom is much the lighter. Reactants and products are each at their lowest found, and apart, from runs that aren't among those timed here. Atoms count as bonded within 1.22 times the sum of their covalent radii plus 0.1 Å, and hollows of different stacking aren't told apart.", "search": "The learned potential PET-MAD began 18 scans and 40 guesses with the bonds half made, and refined the lowest, which it also tried at 24 other places. Another learned potential climbed from 32 copies of the lowest tops. DFT tried 1 of the lowest paths, and a lower one may exist. Moves between sites and conformers are taken to be faster than the step. One calculator jumped between all these structures, which is the likely cause of any warning on its trajectory's energy.", "known_errors": ["Against 15 barriers of small molecules on Ru, Rh, Ir and NiAl, derived from measurements (three are those of functionals that match molecular beams, one of them RPBE), the mean absolute error was 0.41 eV (46% of the mean size) in rev-vdW-DF2, 0.50 (55%) in r²SCAN+rVV10, 0.35 (39%) in optB88-vdW and 0.16 (18%) in RPBE. On average rev-vdW-DF2 put the 7 from the gas 0.56 eV (77%) too low, the 5 splittings on the surface 0.29 eV (31%) too low and the 3 recombinations 0.28 eV (22%) too high. In rev-vdW-DF2, 29 differences between them of over 0.2 eV (0.87 on average) were 58% off, and 86% had the right sign. So rev-vdW-DF2 missed our pass mark (0.2 eV and 25%, with differences under 50% off and 85% right in sign). RPBE met it. Trends between faces are barely tested. No measured case had a halogen, a precursor or a large ligand, or was on Mo or a silicide.", "In all 26 whole reactions that were checked against tabulated enthalpies (of metal halides, carbonyls and RuO₄), all four methods put the way from the gaseous precursor to the film too far uphill, by a mean 1.6 to 1.9 eV a molecule (47% to 57% of the mean size). Their spread doesn't show this error, and how it's shared among the steps is unknown.", "A random 162 steps were searched again on PET-MAD alone, about three times as hard and from another seed. In rev-vdW-DF2 its top was over 0.1 eV lower (about 14% of a typical barrier) in 24, and that much higher in 11. Only 10 of the lower ones were converged saddles that lead to the products, and those were at most 0.5 eV lower.", "As a test of the program alone, VASP made r²SCAN+rVV10 single points on the same structures for 1099 steps of smaller fragments without spin. Its barriers differed from our DFT code's by a mean 0.004 eV (0.6% of their mean size), and by at most 0.03."], "outcome": "On the lowest proposed path DFT found no saddle, and its start relaxed straight to the products. The top is no stationary point: DFT relaxed it with its reacting coordinates held where PET-MAD's path was highest, and with springs on any other bond within the adsorbate that was about to part. Its distances from the slab were held too, as a first relaxation slid away from that point or was otherwise unsound.", "in_rev-vdW-DF2": {"apart": {"Hf(HCl)Cp(NH)*": "Hf to 4 Hf and 1 N; C to 1 Hf; N to 2 Hf", "HfCp(NH)*": "Hf to 4 Hf and 1 N; C to 1 Hf; N to 1 Hf"}, "along_the_path": {"top": {"eV_against_the_top_on_the_structures_mesh": 0.0, "parting_Hf1–Cl12_Å": 2.96, "bonded": "Hf to 4 Hf and 1 N; C to 1 Hf; H to 1 Hf; N to 1 Hf"}, "after": {"eV_against_the_top_on_the_structures_mesh": -3.91, "parting_Hf1–Cl12_Å": 4.99, "bonded": "Hf to 4 Hf and 1 N; Cl to 1 Hf; H to 1 Hf; N to 1 Hf"}}, "at_the_top": {"bonds_to_the_slab_Å": {"Hf1–N(s)": [2.17], "Hf1–Hf(s)": [3.09, 3.09, 3.3, 3.45], "C2–Hf(s)": [2.7], "H3–Hf(s)": [2.34], "N14–Hf(s)": [2.09]}, "own_bonds_Å": {"Hf1–C2": 2.49, "Hf1–C4": 2.46, "C2–C4": 1.45, "Hf1–C6": 2.54, "C4–C6": 1.43, "Hf1–C8": 2.59, "C6–C8": 1.42, "Hf1–C10": 2.57, "C2–C10": 1.44, "C8–C10": 1.42, "Hf1–Cl12": 2.96, "Cl12–H13": 1.36, "Hf1–N14": 2.01}, "bader_charge_e": -0.49, "bader_charges_e": {"Hf1": 1.63, "C2": -0.31, "C4": -0.21, "C6": -0.14, "C8": -0.13, "C10": -0.15, "Cl12": -0.39, "N14": -1.45}, "work_function_eV": {"clean": 2.87, "with_it": 2.96}, "d_band_centre_of_the_bonded_atoms_when_clean_eV": 1.44, "largest_move_of_a_slab_atom_Å": 0.24, "wavenumbers_cm-1": "93i 33 43 55 65 91 101 119 133 168 216 240 278 296 398 409 474 578 586 590 621 713 730 762 789 819 856 868 941 980 1027 1048 1086 1209 1297 1340 1397 1400 2071 2926 3102 3128 3140 3149 3423", "structure_Å": "Hf1 0.00 0.00 2.20; C2 1.77 -1.70 2.60; H3 2.55 -2.22 2.02; C4 0.51 -2.28 2.98; H5 0.07 -3.18 2.55; C6 0.06 -1.62 4.16; H7 -0.87 -1.82 4.68; C8 1.01 -0.62 4.50; H9 0.93 0.08 5.33; C10 2.08 -0.67 3.57; H11 2.97 -0.05 3.57; Cl12 0.29 2.58 3.62; H13 -0.27 2.98 4.79; N14 -1.91 0.60 2.16; H15 -2.57 0.93 2.88; Hf(s) 2.02 -1.30 -0.06; Hf(s) -1.08 -2.35 -0.09; Hf(s) 1.02 1.84 -0.06; Hf(s) -2.13 0.77 0.09; N(s) -0.06 -0.26 0.05"}}, "notes": ["HCl* has no energy, as it relaxed to Cl* + H*.", "Past the top further bonds part, to give HfHCp(NH)* + Cl*, so the path doesn't end at the equation's products, and any backward rate follows only from detailed balance.", "In rev-vdW-DF2, r²SCAN+rVV10, optB88-vdW, RPBE the top lies below the reactants or the products, so the barrier is at least the rise to the higher of those."], "run_times": ["a search for a fragment's poses with the learned potential PET-MAD (95 atoms): 1,144 s on 16 vCPUs (AMD EPYC).", "a search for a step's saddles with the learned potential PET-MAD (95 atoms): 2,129 s on 16 vCPUs (Intel Xeon).", "rev-vdW-DF2 search for a saddle and its ends in our DFT code, with the learned potential PET-MAD choosing the steps, 3 runs (95 atoms): 1,854 to 9,312 s each on 16 vCPUs (AMD EPYC, Intel Xeon).", "rev-vdW-DF2 relaxation of a slab in our DFT code (80 atoms): 41 s on 16 vCPUs (AMD EPYC).", "rev-vdW-DF2 single point on a slab in our DFT code, with a search for lower electronic states, 3 runs (80 to 95 atoms): 50 to 781 s each on 16 vCPUs (AMD EPYC, Intel Xeon).", "r²SCAN+rVV10 single point on a slab in our DFT code, with a search for lower electronic states, 2 runs (80 to 95 atoms): 185 to 341 s each on 16 vCPUs (AMD EPYC, Intel Xeon).", "optB88-vdW single point on a slab in our DFT code, with a search for lower electronic states, 2 runs (80 to 95 atoms): 68 to 108 s each on 16 vCPUs (AMD EPYC, Intel Xeon).", "RPBE single point on a slab in our DFT code, with a search for lower electronic states, 2 runs (80 to 95 atoms): 60 to 98 s each on 16 vCPUs (AMD EPYC, Intel Xeon).", "searches for saddles and their ends with a learned potential, and not DFT (95 atoms): 27 s on one shared H100.", "rev-vdW-DF2 relaxation of a held top in our DFT code, with the learned potential PET-MAD choosing the steps (95 atoms): 104 s on 16 vCPUs (AMD EPYC).", "rev-vdW-DF2 force constants of an adsorbate by finite differences in our DFT code, 3 runs (95 atoms): 462 to 578 s each on 16 vCPUs (AMD EPYC)."]}